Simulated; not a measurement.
{"formula": "Rb2MgHgI6", "space_group": "P1", "property": "Bader charges", "method": {"name": "r²SCAN+rVV10, with Bader's analysis of the density", "program": "our DFT code", "known_error": "In our tests on over 100 crystals, our DFT code's and VASP's mean charges of an element differed by 0.01 e in the median, and by about 0.3 e at most, in perchlorates, where our DFT code's match a calculation with all the electrons."}, "notes": ["Sites are numbered by element in the order of the structure's list, and are given only where an element's atoms differ by 0.05 e or more.", "A Bader charge is not an oxidation state: in a salt it's usually smaller, and in an alloy it also counts how the atoms share the space.", "Our own script averages the atoms' charges, and gives any maximum of the density on a bond between two like atoms of a non-metal or metalloid to those atoms.", "The values leave out spin–orbit coupling.", "The remaining notes are on the crystal's structure and ground state.", "The gap of a halide in r²SCAN+rVV10 is typically 25 to 35% too narrow, by our tests.", "With spin–orbit coupling a gap in r²SCAN+rVV10 is usually too narrow, so it needn't be nearer the real one than the gap without."], "caution": "The crystal's structure or ground state is in some doubt; see the notes after the results.", "structure": {"cell": {"a": 7.649, "b": 8.405, "c": 8.783, "alpha": 102.81, "beta": 113.84, "gamma": 115.21}, "sites": [["Rb", "1a", 0, 0, 0], ["Rb", "1a", 0.0641, 0.5137, 0.5047], ["Mg", "1a", 0.496, 0.7611, 0.1909], ["Hg", "1a", 0.5359, 0.2789, 0.7035], ["I", "1a", 0.0344, 0.502, 0.075], ["I", "1a", 0.3418, 0.3811, 0.8788], ["I", "1a", 0.4763, -0.0207, 0.0047], ["I", "1a", 0.5975, 0.9875, 0.5706], ["I", "1a", 0.5591, 0.4836, 0.4884], ["I", "1a", 0.9529, 0.8882, 0.3712]], "relaxed_in": "r²SCAN+rVV10", "starting_structure": "a calculated one from the Alexandria database"}, "values": {"mean_charges_e": {"Rb": 0.86, "Mg": 1.66, "Hg": 0.46, "I": -0.64}, "charges_of_unlike_sites_e": {"I1": -0.7, "I2": -0.48, "I3": -0.83, "I4": -0.51, "I5": -0.54, "I6": -0.78}, "mean_basin_volumes_Å3": {"Rb": 32.1, "Mg": 7.0, "Hg": 25.9, "I": 52.2}}, "ground_state": {"method": "r²SCAN+rVV10", "program": "our DFT code", "energy_above_hull_meV_per_atom": 52, "magnetic_order": "none"}, "notes_on_the_results": {"notes": ["The remaining notes are on the crystal's structure and ground state.", "The crystal's relaxation moved far from the starting structure."]}, "run_times": {"this_property": ["Our DFT code, r²SCAN+rVV10 single point with Bader charges (10 atoms, 100 k-points): 34 s on 16 vCPUs (Intel Xeon)."]}}